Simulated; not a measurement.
{"formula": "GeSeBr2", "space_group": "Pnna", "property": "spin–orbit splittings at the band edges", "method": {"name": "r²SCAN with spin–orbit coupling", "program": "dft", "known_error": "In our tests on 11 semiconductors with no atom heavier than tellurium, r²SCAN's split-off energies were typically 5% under the measured ones (in Carrier and Wei, arXiv:cond-mat/0403409), while its gaps are usually too narrow, and its spin splittings have had only one test against measurement (Sakano et al., arXiv:1205.3005)."}, "notes": ["The bands, and so the gap, were made self-consistent with spin–orbit coupling, with no atom moved.", "The crystal has an inversion, which with time reversal keeps every level twofold, so no band's spins are split.", "Coordinates of k are in the reciprocal axes of the conventional cell.", "The remaining notes are on the crystal's structure and ground state.", "The gap of a halide in r²SCAN+rVV10 is typically 25 to 35% too narrow, by our tests."], "values": {"r²SCAN_gap_without_the_coupling_eV": 2.28, "r²SCAN_gap_with_the_coupling_eV": 2.25, "valence_top_at": "zone-boundary point k = (0.5, 0.5, 0.5)", "conduction_bottom_at": "Γ", "valence_spin_splitting_meV": 0, "valence_spin_splitting_coefficient_α_eV_Å": 0, "conduction_spin_splitting_meV": 0, "conduction_spin_splitting_coefficient_α_eV_Å": 0}, "structure": {"cell": {"a": 5.826, "b": 5.433, "c": 15.861}, "sites": [["Ge", "4c", 0.25, 0, 0.1736], ["Se", "4d", -0.0069, 0.25, 0.25], ["Br", "8e", 0.0101, 0.7281, 0.4111]], "relaxed_in": "r²SCAN+rVV10", "starting_structure": "a calculated one from the Alexandria database"}, "ground_state": {"method": "r²SCAN+rVV10", "program": "dft", "energy_above_hull_meV_per_atom": 12, "magnetic_order": "none"}, "notes_on_the_results": {"notes": ["Without the coupling, neither edge is a threefold level that lies clear of the other bands, so no split-off energy is given."]}, "run_times": {"this_property": ["r²SCAN single point, 2 runs (16 atoms): 24 s (18 k-points) and 54 s (80 k-points) on 4 vCPUs (Intel Xeon).", "r²SCAN single point with band energies, 2 runs (16 atoms, 18 k-points): 9 s (bands at 26 k-points) and 10 s (bands at 47 k-points) on 16 vCPUs (AMD EPYC).", "r²SCAN+SOC single point with band energies (16 atoms, 18 k-points, with a search for the band edges over many further k-points): 19 s on 16 vCPUs (AMD EPYC).", "Together these used 15 vCPU-minutes."]}}